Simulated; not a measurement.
{"series": "On surfaces of GaF₃, a metal atom takes 1 acac in exchange for the surface's halide", "what_changes": "the face or the site", "about": "These values are gathered from the members' own records, and the series may have further members that aren't given here. A pair of members is compared in the methods that have both. The methods disagree on it if two put it in opposite orders, each by more than any stated margin, and it's otherwise too close to tell if one is within that margin. Signs are counted likewise. A percentage is null where the mean size is within the margin. Agreement between methods doesn't show that they're right.", "quantities": [{"quantity": "the energy to take up the last ligand from its acid, in eV", "methods_and_checks": ["A model of a step in thermal atomic layer etching. Materials and reagents are varied systematically, so this pair needn't be a known or workable etch. Each value is the energy of its equation's right side less the left, so a large positive one is a very unfavourable step. What isn't in square brackets is a gas. Each gas is the one written molecule, though some would condense or form dimers, as those of Al and Ga do strongly. Plane-wave PAW DFT, with no zero-point terms. Learned potentials proposed the structures, r²SCAN+rVV10 converged them, and any other method is a single point on those. RPBE has no dispersion term, so can put a state that dispersion binds, as it does a large adsorbed molecule, far too high. This sort missed our check against the temperatures at which chlorosilanes and TiCl₄ begin to etch fluoride powders, which tests only an order. Over 17 cases, the energy of an atom's whole removal from one flat face in r²SCAN+rVV10 put 28 of 38 like pairs (74%) in the measured order, where the mark was 75% and chance gives 50%. Those cases rest on seven slabs, and no other ligand or sort of surface was tested. With two or more ligands on the atom, one search alone can miss a far lower form. "], "members": [{"member": "GaF₃(01-12) at its fivefold site", "note": "[surface] + Hacac → [Ga with 1 acac] + HF. acac is acetylacetonate.", "r²SCAN+rVV10": -1.24, "HSE06-D3(BJ)": -1.16, "rev-vdW-DF2": -1.01, "RPBE": -0.17, "ωB97M-V": -1.33}, {"member": "GaF₃(01-12) at its sixfold site", "note": "[surface] + Hacac → [Ga with 1 acac] + HF. acac is acetylacetonate.", "r²SCAN+rVV10": -1.24, "HSE06-D3(BJ)": -1.16, "rev-vdW-DF2": -1.01, "RPBE": -0.17, "ωB97M-V": -1.33}, {"member": "GaF₃(01-12) with one added GaF₃ unit", "note": "[surface] + Hacac → [Ga with 1 acac] + HF. acac is acetylacetonate.", "r²SCAN+rVV10": -0.9, "HSE06-D3(BJ)": -0.75, "rev-vdW-DF2": -0.68, "ωB97M-V": -0.98}, {"member": "amorphous GaF₃", "note": "[surface] + Hacac → [Ga with 1 acac] + HF. acac is acetylacetonate. Its own record lists a doubt.", "r²SCAN+rVV10": -0.98, "HSE06-D3(BJ)": -0.95, "rev-vdW-DF2": -0.84, "RPBE": -0.29, "ωB97M-V": -1.04}]}, {"quantity": "the energy for the atom to leave with its ligands, in eV", "methods_and_checks": ["A model of a step in thermal atomic layer etching. Materials and reagents are varied systematically, so this pair needn't be a known or workable etch. Each value is the energy of its equation's right side less the left, so a large positive one is a very unfavourable step. What isn't in square brackets is a gas. Each gas is the one written molecule, though some would condense or form dimers, as those of Al and Ga do strongly. Plane-wave PAW DFT, with no zero-point terms. Learned potentials proposed the structures, r²SCAN+rVV10 converged them, and any other method is a single point on those. RPBE has no dispersion term, so can put a state that dispersion binds, as it does a large adsorbed molecule, far too high. This sort missed our check against the temperatures at which chlorosilanes and TiCl₄ begin to etch fluoride powders, which tests only an order. Over 17 cases, the energy of an atom's whole removal from one flat face in r²SCAN+rVV10 put 28 of 38 like pairs (74%) in the measured order, where the mark was 75% and chance gives 50%. Those cases rest on seven slabs, and no other ligand or sort of surface was tested. With two or more ligands on the atom, one search alone can miss a far lower form. "], "members": [{"member": "GaF₃(01-12) at its fivefold site", "note": "[Ga with 1 acac] → [vacancy] + GaF₂(acac). In r²SCAN+rVV10 the vacancy can heal by 1.1 eV.", "r²SCAN+rVV10": 4.9, "HSE06-D3(BJ)": 4.32, "rev-vdW-DF2": 3.83, "RPBE": 1.72, "ωB97M-V": 4.76}, {"member": "GaF₃(01-12) at its sixfold site", "note": "[Ga with 1 acac] → [vacancy] + GaF₂(acac). In r²SCAN+rVV10 the vacancy can heal by 1.0 eV.", "r²SCAN+rVV10": 4.81, "HSE06-D3(BJ)": 4.2, "rev-vdW-DF2": 3.73, "RPBE": 1.5, "ωB97M-V": 4.6}, {"member": "GaF₃(01-12) with one added GaF₃ unit", "note": "[Ga with 1 acac] → [vacancy] + GaF₂(acac).", "r²SCAN+rVV10": 2.81, "HSE06-D3(BJ)": 2.17, "rev-vdW-DF2": 1.93, "RPBE": -0.25, "ωB97M-V": 2.67}, {"member": "amorphous GaF₃", "note": "[Ga with 1 acac] → [vacancy] + GaF₂(acac). In r²SCAN+rVV10 the vacancy can heal by 0.1 eV. Its own record lists a doubt.", "r²SCAN+rVV10": 2.99, "HSE06-D3(BJ)": 2.66, "rev-vdW-DF2": 2.39, "RPBE": 1.25, "ωB97M-V": 2.91}], "agreement": {"margin": 0.03, "all methods but RPBE": {"on_each_member's_sign": {"agree": 4, "disagree": 0}, "on_each_pair's_order": {"agree": 6, "disagree": 0}}, "all methods": {"on_each_member's_sign": {"agree": 3, "disagree": 1}, "on_each_pair's_order": {"agree": 6, "disagree": 0}}, "HSE06-D3(BJ) against r²SCAN+rVV10": {"on_each_member's_sign": {"agree": 4, "disagree": 0}, "on_each_pair's_order": {"agree": 6, "disagree": 0}, "mean_difference": -0.54, "mean_absolute_difference_as_percent_of_the_mean_size": 13.9, "mean_absolute_difference_in_changes_between_members_as_percent_of_their_mean_size": 11.9}, "rev-vdW-DF2 against r²SCAN+rVV10": {"on_each_member's_sign": {"agree": 4, "disagree": 0}, "on_each_pair's_order": {"agree": 6, "disagree": 0}, "mean_difference": -0.907, "mean_absolute_difference_as_percent_of_the_mean_size": 23.4, "mean_absolute_difference_in_changes_between_members_as_percent_of_their_mean_size": 20.1}, "ωB97M-V against r²SCAN+rVV10": {"on_each_member's_sign": {"agree": 4, "disagree": 0}, "on_each_pair's_order": {"agree": 6, "disagree": 0}, "mean_difference": -0.143, "mean_absolute_difference_as_percent_of_the_mean_size": 3.7, "mean_absolute_difference_in_changes_between_members_as_percent_of_their_mean_size": 4.8}, "RPBE against r²SCAN+rVV10": {"on_each_member's_sign": {"agree": 3, "disagree": 1}, "on_each_pair's_order": {"agree": 6, "disagree": 0}, "mean_difference": -2.82, "mean_absolute_difference_as_percent_of_the_mean_size": 72.8, "mean_absolute_difference_in_changes_between_members_as_percent_of_their_mean_size": 59.7}}}, {"quantity": "the energy of the whole removal from this site, in eV", "methods_and_checks": ["A model of a step in thermal atomic layer etching. Materials and reagents are varied systematically, so this pair needn't be a known or workable etch. Each value is the energy of its equation's right side less the left, so a large positive one is a very unfavourable step. What isn't in square brackets is a gas. Each gas is the one written molecule, though some would condense or form dimers, as those of Al and Ga do strongly. Plane-wave PAW DFT, with no zero-point terms. Learned potentials proposed the structures, r²SCAN+rVV10 converged them, and any other method is a single point on those. RPBE has no dispersion term, so can put a state that dispersion binds, as it does a large adsorbed molecule, far too high. This sort missed our check against the temperatures at which chlorosilanes and TiCl₄ begin to etch fluoride powders, which tests only an order. Over 17 cases, the energy of an atom's whole removal from one flat face in r²SCAN+rVV10 put 28 of 38 like pairs (74%) in the measured order, where the mark was 75% and chance gives 50%. Those cases rest on seven slabs, and no other ligand or sort of surface was tested. With two or more ligands on the atom, one search alone can miss a far lower form. "], "members": [{"member": "GaF₃(01-12) at its fivefold site", "note": "[surface] + Hacac → [vacancy] + GaF₂(acac) + HF. In r²SCAN+rVV10 the vacancy can heal by 1.1 eV.", "r²SCAN+rVV10": 3.66, "HSE06-D3(BJ)": 3.16, "rev-vdW-DF2": 2.82, "RPBE": 1.55, "ωB97M-V": 3.44}, {"member": "GaF₃(01-12) at its sixfold site", "note": "[surface] + Hacac → [vacancy] + GaF₂(acac) + HF. In r²SCAN+rVV10 the vacancy can heal by 1.0 eV.", "r²SCAN+rVV10": 3.57, "HSE06-D3(BJ)": 3.04, "rev-vdW-DF2": 2.71, "RPBE": 1.33, "ωB97M-V": 3.28}, {"member": "GaF₃(01-12) with one added GaF₃ unit", "note": "[surface] + Hacac → [vacancy] + GaF₂(acac) + HF.", "r²SCAN+rVV10": 1.91, "HSE06-D3(BJ)": 1.42, "rev-vdW-DF2": 1.25, "RPBE": 0.22, "ωB97M-V": 1.69}, {"member": "amorphous GaF₃", "note": "[surface] + Hacac → [vacancy] + GaF₂(acac) + HF. In r²SCAN+rVV10 the vacancy can heal by 0.1 eV. Its own record lists a doubt.", "r²SCAN+rVV10": 2.01, "HSE06-D3(BJ)": 1.71, "rev-vdW-DF2": 1.54, "RPBE": 0.96, "ωB97M-V": 1.87}], "agreement": {"margin": 0.03, "all methods but RPBE": {"on_each_member's_sign": {"agree": 4, "disagree": 0}, "on_each_pair's_order": {"agree": 6, "disagree": 0}}, "all methods": {"on_each_member's_sign": {"agree": 4, "disagree": 0}, "on_each_pair's_order": {"agree": 6, "disagree": 0}}, "HSE06-D3(BJ) against r²SCAN+rVV10": {"on_each_member's_sign": {"agree": 4, "disagree": 0}, "on_each_pair's_order": {"agree": 6, "disagree": 0}, "mean_difference": -0.455, "mean_absolute_difference_as_percent_of_the_mean_size": 16.3, "mean_absolute_difference_in_changes_between_members_as_percent_of_their_mean_size": 10.3}, "rev-vdW-DF2 against r²SCAN+rVV10": {"on_each_member's_sign": {"agree": 4, "disagree": 0}, "on_each_pair's_order": {"agree": 6, "disagree": 0}, "mean_difference": -0.708, "mean_absolute_difference_as_percent_of_the_mean_size": 25.4, "mean_absolute_difference_in_changes_between_members_as_percent_of_their_mean_size": 19.8}, "ωB97M-V against r²SCAN+rVV10": {"on_each_member's_sign": {"agree": 4, "disagree": 0}, "on_each_pair's_order": {"agree": 6, "disagree": 0}, "mean_difference": -0.217, "mean_absolute_difference_as_percent_of_the_mean_size": 7.8, "mean_absolute_difference_in_changes_between_members_as_percent_of_their_mean_size": 6.6}, "RPBE against r²SCAN+rVV10": {"on_each_member's_sign": {"agree": 4, "disagree": 0}, "on_each_pair's_order": {"agree": 6, "disagree": 0}, "mean_difference": -1.77, "mean_absolute_difference_as_percent_of_the_mean_size": 63.6, "mean_absolute_difference_in_changes_between_members_as_percent_of_their_mean_size": 58.6}}}, {"quantity": "the energy to take up the last ligand from another reagent, in eV", "methods_and_checks": ["A model of a step in thermal atomic layer etching. Materials and reagents are varied systematically, so this pair needn't be a known or workable etch. Each value is the energy of its equation's right side less the left, so a large positive one is a very unfavourable step. What isn't in square brackets is a gas. Each gas is the one written molecule, though some would condense or form dimers, as those of Al and Ga do strongly. Plane-wave PAW DFT, with no zero-point terms. Learned potentials proposed the structures, r²SCAN+rVV10 converged them, and any other method is a single point on those. RPBE has no dispersion term, so can put a state that dispersion binds, as it does a large adsorbed molecule, far too high. This sort missed our check against the temperatures at which chlorosilanes and TiCl₄ begin to etch fluoride powders, which tests only an order. Over 17 cases, the energy of an atom's whole removal from one flat face in r²SCAN+rVV10 put 28 of 38 like pairs (74%) in the measured order, where the mark was 75% and chance gives 50%. Those cases rest on seven slabs, and no other ligand or sort of surface was tested. With two or more ligands on the atom, one search alone can miss a far lower form. "], "members": [{"member": "GaF₃(01-12) at its fivefold site", "note": "[surface] + Sn(acac)₂ → [Ga with 1 acac] + SnF(acac).", "r²SCAN+rVV10": -1.46, "HSE06-D3(BJ)": -1.39, "rev-vdW-DF2": -1.27, "RPBE": -0.74, "ωB97M-V": -1.47}, {"member": "GaF₃(01-12) at its sixfold site", "note": "[surface] + Sn(acac)₂ → [Ga with 1 acac] + SnF(acac).", "r²SCAN+rVV10": -1.46, "HSE06-D3(BJ)": -1.39, "rev-vdW-DF2": -1.28, "RPBE": -0.74, "ωB97M-V": -1.47}, {"member": "GaF₃(01-12) with one added GaF₃ unit", "note": "[surface] + Sn(acac)₂ → [Ga with 1 acac] + SnF(acac).", "r²SCAN+rVV10": -1.13, "HSE06-D3(BJ)": -0.98, "rev-vdW-DF2": -0.95, "RPBE": -0.1, "ωB97M-V": -1.13}, {"member": "amorphous GaF₃", "note": "[surface] + Sn(acac)₂ → [Ga with 1 acac] + SnF(acac). Its own record lists a doubt.", "r²SCAN+rVV10": -1.2, "HSE06-D3(BJ)": -1.18, "rev-vdW-DF2": -1.11, "RPBE": -0.86, "ωB97M-V": -1.19}], "agreement": {"margin": 0.03, "all methods but RPBE": {"on_each_member's_sign": {"agree": 4, "disagree": 0}, "on_each_pair's_order": {"agree": 5, "disagree": 0, "too_close_to_tell": 1}}, "all methods": {"on_each_member's_sign": {"agree": 4, "disagree": 0}, "on_each_pair's_order": {"agree": 3, "disagree": 2, "too_close_to_tell": 1}}, "HSE06-D3(BJ) against r²SCAN+rVV10": {"on_each_member's_sign": {"agree": 4, "disagree": 0}, "on_each_pair's_order": {"agree": 5, "disagree": 0, "too_close_to_tell": 1}, "mean_difference": 0.0775, "mean_absolute_difference_as_percent_of_the_mean_size": 5.9, "mean_absolute_difference_in_changes_between_members_as_percent_of_their_mean_size": 31.2}, "rev-vdW-DF2 against r²SCAN+rVV10": {"on_each_member's_sign": {"agree": 4, "disagree": 0}, "on_each_pair's_order": {"agree": 5, "disagree": 0, "too_close_to_tell": 1}, "mean_difference": 0.16, "mean_absolute_difference_as_percent_of_the_mean_size": 12.2, "mean_absolute_difference_in_changes_between_members_as_percent_of_their_mean_size": 24.0}, "ωB97M-V against r²SCAN+rVV10": {"on_each_member's_sign": {"agree": 4, "disagree": 0}, "on_each_pair's_order": {"agree": 5, "disagree": 0, "too_close_to_tell": 1}, "mean_difference": -0.0025, "mean_absolute_difference_as_percent_of_the_mean_size": 0.6, "mean_absolute_difference_in_changes_between_members_as_percent_of_their_mean_size": 5.6}, "RPBE against r²SCAN+rVV10": {"on_each_member's_sign": {"agree": 4, "disagree": 0}, "on_each_pair's_order": {"agree": 3, "disagree": 2, "too_close_to_tell": 1}, "mean_difference": 0.702, "mean_absolute_difference_as_percent_of_the_mean_size": 53.5, "mean_absolute_difference_in_changes_between_members_as_percent_of_their_mean_size": 165.6}}}, {"quantity": "the energy of the whole removal from this site by that reagent, in eV", "methods_and_checks": ["A model of a step in thermal atomic layer etching. Materials and reagents are varied systematically, so this pair needn't be a known or workable etch. Each value is the energy of its equation's right side less the left, so a large positive one is a very unfavourable step. What isn't in square brackets is a gas. Each gas is the one written molecule, though some would condense or form dimers, as those of Al and Ga do strongly. Plane-wave PAW DFT, with no zero-point terms. Learned potentials proposed the structures, r²SCAN+rVV10 converged them, and any other method is a single point on those. RPBE has no dispersion term, so can put a state that dispersion binds, as it does a large adsorbed molecule, far too high. This sort missed our check against the temperatures at which chlorosilanes and TiCl₄ begin to etch fluoride powders, which tests only an order. Over 17 cases, the energy of an atom's whole removal from one flat face in r²SCAN+rVV10 put 28 of 38 like pairs (74%) in the measured order, where the mark was 75% and chance gives 50%. Those cases rest on seven slabs, and no other ligand or sort of surface was tested. With two or more ligands on the atom, one search alone can miss a far lower form. "], "members": [{"member": "GaF₃(01-12) at its fivefold site", "note": "[surface] + Sn(acac)₂ → [vacancy] + GaF₂(acac) + SnF(acac). In r²SCAN+rVV10 the vacancy can heal by 1.1 eV.", "r²SCAN+rVV10": 3.44, "HSE06-D3(BJ)": 2.93, "rev-vdW-DF2": 2.56, "RPBE": 0.98, "ωB97M-V": 3.29}, {"member": "GaF₃(01-12) at its sixfold site", "note": "[surface] + Sn(acac)₂ → [vacancy] + GaF₂(acac) + SnF(acac). In r²SCAN+rVV10 the vacancy can heal by 1.0 eV.", "r²SCAN+rVV10": 3.35, "HSE06-D3(BJ)": 2.81, "rev-vdW-DF2": 2.45, "RPBE": 0.76, "ωB97M-V": 3.13}, {"member": "GaF₃(01-12) with one added GaF₃ unit", "note": "[surface] + Sn(acac)₂ → [vacancy] + GaF₂(acac) + SnF(acac).", "r²SCAN+rVV10": 1.68, "HSE06-D3(BJ)": 1.19, "rev-vdW-DF2": 0.98, "RPBE": -0.35, "ωB97M-V": 1.54}, {"member": "amorphous GaF₃", "note": "[surface] + Sn(acac)₂ → [vacancy] + GaF₂(acac) + SnF(acac). In r²SCAN+rVV10 the vacancy can heal by 0.1 eV. Its own record lists a doubt.", "r²SCAN+rVV10": 1.78, "HSE06-D3(BJ)": 1.48, "rev-vdW-DF2": 1.28, "RPBE": 0.39, "ωB97M-V": 1.72}], "agreement": {"margin": 0.03, "all methods but RPBE": {"on_each_member's_sign": {"agree": 4, "disagree": 0}, "on_each_pair's_order": {"agree": 6, "disagree": 0}}, "all methods": {"on_each_member's_sign": {"agree": 3, "disagree": 1}, "on_each_pair's_order": {"agree": 6, "disagree": 0}}, "HSE06-D3(BJ) against r²SCAN+rVV10": {"on_each_member's_sign": {"agree": 4, "disagree": 0}, "on_each_pair's_order": {"agree": 6, "disagree": 0}, "mean_difference": -0.46, "mean_absolute_difference_as_percent_of_the_mean_size": 18.0, "mean_absolute_difference_in_changes_between_members_as_percent_of_their_mean_size": 10.8}, "rev-vdW-DF2 against r²SCAN+rVV10": {"on_each_member's_sign": {"agree": 4, "disagree": 0}, "on_each_pair's_order": {"agree": 6, "disagree": 0}, "mean_difference": -0.745, "mean_absolute_difference_as_percent_of_the_mean_size": 29.1, "mean_absolute_difference_in_changes_between_members_as_percent_of_their_mean_size": 20.1}, "ωB97M-V against r²SCAN+rVV10": {"on_each_member's_sign": {"agree": 4, "disagree": 0}, "on_each_pair's_order": {"agree": 6, "disagree": 0}, "mean_difference": -0.143, "mean_absolute_difference_as_percent_of_the_mean_size": 5.6, "mean_absolute_difference_in_changes_between_members_as_percent_of_their_mean_size": 7.2}, "RPBE against r²SCAN+rVV10": {"on_each_member's_sign": {"agree": 3, "disagree": 1}, "on_each_pair's_order": {"agree": 6, "disagree": 0}, "mean_difference": -2.12, "mean_absolute_difference_as_percent_of_the_mean_size": 82.6, "mean_absolute_difference_in_changes_between_members_as_percent_of_their_mean_size": 58.8}}}]}